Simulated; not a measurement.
{"formula": "K3TlPa2Se6", "space_group": "C2/m", "property": "effective masses", "method": {"name": "r²SCAN+rVV10 without spin–orbit coupling or phonons, as the bare bands' conductivity masses, averaged over each edge's carriers at 300 K", "program": "The DFT code and BoltzTraP2 26.3.1"}, "notes": ["A carrier's mass is the harmonic mean over directions.", "The distance to the next band is the least at one k-point, among the states within 0.1 eV of the edge.", "The masses are averaged over magnetic domains.", "The moments are held in their order, which a real crystal may have lost at 300 K. Another order, even of nearly the same energy, can halve or double a heavy mass.", "Values are capped at 50 mₑ. A heavier mass is only rough, and the interpolation's noise can make it far too light.", "In reality an actinide's 5f bands are much changed by spin–orbit coupling and by correlation, which are left out, so the figures for any edge that is made of them are only a rough guide.", "The remaining notes are on the crystal's structure and ground state.", "Few compounds of Pa have been made, so a missing competing phase is likelier than usual.", "A partly filled 5f shell has several states in r²SCAN, and a calculation can end in one that is up to 0.1 eV per atom above the lowest, with another gap and another ranking of the magnetic orders.", "r²SCAN puts the filled 5f levels of protactinium too high and the empty ones too low, so the real gap may be much wider than r²SCAN's.", "With spin–orbit coupling a gap in r²SCAN+rVV10 is usually too narrow, so it needn't be nearer the real one than the gap without.", "r²SCAN+rVV10 can choose the wrong magnetic order, or give one to a crystal that really has none."], "caution": "Some of these results are doubtful; see the notes after them.", "structure": {"cell": {"a": 19.376, "b": 4.318, "c": 9.192, "beta": 103.36}, "sites": [["K", "2a", 0, 0, 0], ["K", "4i", 0.3481, 0, 0.6611], ["Tl", "2c", 0, 0, 0.5], ["Pa", "4i", 0.3332, 0, 0.1671], ["Se", "4i", 0.1755, 0, 0.6303], ["Se", "4i", 0.1763, 0, 0.0581], ["Se", "4i", 0.4767, 0, 0.2356]], "relaxed_in": "r²SCAN+rVV10", "starting_structure": "a calculated one from the Alexandria database"}, "values": {"electron_mass_mₑ": 13, "electron_masses_by_direction_mₑ": {"along b": 6.0, "at 14° from the normal to the ab plane": 22, "at 14° from a": "over 50"}, "electron_density_of_states_mass_mₑ": 9.4, "effective_density_of_conduction_states_at_300_K_per_cm3": 7.3e+20, "distance_to_the_next_conduction_band_of_its_spin_eV": 0.06, "hole_mass_mₑ": "over 50", "hole_masses_by_direction_mₑ": {"along b": "over 50", "at 23° from [101]": "over 50", "at 17° from [10−1]": "over 50"}, "hole_density_of_states_mass_mₑ": 19, "effective_density_of_valence_states_at_300_K_per_cm3": 2.2e+21, "distance_to_the_next_valence_band_of_its_spin_eV": 0.06}, "ground_state": {"method": "r²SCAN+rVV10", "program": "dft", "energy_above_hull_meV_per_atom": 35, "magnetic_order": "antiferromagnetic"}, "notes_on_the_results": {"notes": ["Electrons: 6.04 mₑ along b, 21.8 at 14° from the normal to the ab plane and 76 at 14° from a, with a harmonic mean of 13.4. Their density-of-states mass, with all bands and valleys, is 9.43 mₑ. At the edge's own wavevector, the next band of its spin lies 0.14 eV higher. Among the states within 0.1 eV of the edge, that vertical distance falls to about 0.06 eV.", "Holes: 150 mₑ along b, 420 at 23° from [101] and 11000 at 17° from [10−1], with a harmonic mean of 330. Their density-of-states mass, with all bands and valleys, is 19.5 mₑ. At the edge's own wavevector, the next band of its spin lies 0.06 eV lower. Among the states within 0.1 eV of the edge, that vertical distance is no smaller.", "HSE06 puts a band edge in another valley, so the masses may differ from these.", "The gap of these bands, 0.72 eV, is well under HSE06's, 1.87, so their edges may be other states than the real ones, or have other shapes.", "The magnetic cell is twice as large as the crystal's primitive cell. That folds the bands, so the next band can be the same one, brought from another wavevector.", "The remaining notes are on the crystal's structure and ground state.", "The ground state's moments on protactinium are the spins alone, without the orbital moments that spin–orbit coupling brings. The real moments on protactinium, and their order, may be quite different, or they may vanish.", "The ground state's band edges weren't searched for again with spin–orbit coupling, so its gap with that may be too wide."], "on_the_method": {"known_error": "We have no test on magnets or on bands as narrow as its electrons' and holes', whose masses depend strongly on the functional, and whose real carriers often hop as small polarons."}}, "run_times": {"this_property": ["r²SCAN+rVV10 single point with band energies, 6 runs (24 atoms, 64 k-points, spin-polarised): from 86 s (bands at 2 k-points) to 8.0 min (bands at 320 k-points) on 16 vCPUs, summing to 27 min.", "BoltzTraP2, band interpolation and Boltzmann transport (24 atoms, 20 bands, 356 irreducible k-points): 5 s on 4 vCPUs (AMD EPYC).", "Together these used 7.3 vCPU-hours."]}}